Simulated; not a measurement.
{"formula": "Ba2SiSe4", "space_group": "P2_1/m", "property": "point defect", "of": {"defect": "interstitial Si"}, "method": {"name": "r²SCAN+rVV10 supercell at one k-point, searched from several starting structures in PBEsol, corrected for its size, and set against HSE06's band edges", "program": "VASP 6.6.1, with our DFT code for the band edges and the permittivity, and pydefect 0.10.1 for the correction", "known_error": "This sort of defect wasn't checked systematically, but donors' levels deeper than 0.1 eV were 0.4 eV from measured ones on average, and anion vacancies' 0.6 eV; formation energies were 0.5 eV off for Schottky and Frenkel pairs, nearly all in halides, and a like calculation of neutral oxygen vacancies was 0.8 eV off."}, "notes": ["Charges from +4 to −2 were calculated, in a supercell of 56 atoms whose images lie 11.8 Å apart. There, at one mean-value k-point, away from Γ, VASP relaxed 27 defect structures with PBEsol, and then, with r²SCAN+rVV10, the best at each charge that the defect held. A relaxation stops, often at its first step in the second functional, once it is predicted to gain under 4 meV more in the first or 8 meV in the second, and that gain is counted. One that runs out of steps may have up to 50 meV left. The size correction (after Kumagai and Oba) uses a static permittivity of 10.3 to 18.2 by axis.", "The remaining notes are on the crystal's structure and ground state.", "The gap in r²SCAN+rVV10 is typically 20 to 30% too narrow, by our tests."], "caution": "Some of these results are doubtful; see the notes after them.", "structure": {"cell": {"a": 6.878, "b": 7.03, "c": 9.194, "beta": 109.24}, "sites": [["Ba", "2e", 0.2088, 0.25, 0.0415], ["Ba", "2e", 0.2956, 0.25, 0.5813], ["Si", "2e", 0.8007, 0.25, 0.2148], ["Se", "2e", 0.589, 0.25, 0.3595], ["Se", "2e", 0.6444, 0.25, 0.9534], ["Se", "4f", 0.0112, 0.5052, 0.277]], "relaxed_in": "r²SCAN+rVV10", "starting_structure": "a calculated one from the Materials Project"}, "values": {"host_band_gap_eV": 3.25, "stable_charges": [4, 2, 0, -1, -2], "transition_levels": [{"charges": "+4/+2", "above_valence_band_eV": 0.1, "below_conduction_band_eV": 3.15}, {"charges": "+2/0", "above_valence_band_eV": 1.37, "below_conduction_band_eV": 1.88}, {"charges": "0/-1", "above_valence_band_eV": 1.81, "below_conduction_band_eV": 1.44}, {"charges": "-1/-2", "above_valence_band_eV": 2.62, "below_conduction_band_eV": 0.63}], "formation_energy_with_fermi_level_at_valence_band_top_eV": {"+4": 0.0, "+3": 0.23, "+2": 0.21, "+1": 1.86, "0": 2.96, "-1": 4.76, "-2": 7.38}, "formation_energy_with_fermi_level_in_mid_gap_eV": 2.96, "growth_for_these_energies": {"favours_the_defect": "most", "chemical_potentials_from_elements_at_0_K_eV": {"Si": 0.0}, "in_equilibrium_with": ["elemental Si"]}, "opposite_growth": {"chemical_potentials_from_elements_at_0_K_eV": {"Si": -2.17}, "in_equilibrium_with": ["solid BaSe from the Materials Project", "solid BaSe₃ from the Materials Project"], "adds_to_formation_energy_eV": 2.17}, "unpaired_electrons": {"+4": 0, "+2": 0, "0": 0, "-1": 1, "-2": 0}, "capture_of_a_carrier": {"charge_before": 1, "captures": "hole", "zero_phonon_line_eV": 1.65, "relaxation_energy_eV": 0.95, "mean_phonon_energy_meV": 14, "huang_rhys_factor": null, "classical_barrier_to_nonradiative_capture_eV": 0.13, "emission_peak_if_radiative_eV": 0.7, "emission_width_at_300_K_eV": 0.53}}, "ground_state": {"method": "r²SCAN+rVV10", "program": "our DFT code", "energy_above_hull_meV_per_atom": 0, "magnetic_order": "none"}, "notes_on_the_results": {"notes": ["Aligned by the mean electrostatic potential, HSE06's valence-band top lies 0.31 eV below r²SCAN+rVV10's, and its conduction-band bottom 0.18 eV above r²SCAN+rVV10's, whose gap is 2.76 eV with the supercell's settings. Unless it is said below, a deep level stays put while those edges move, so its depth changes by that edge's shift.", "The level (+4/+2) takes more than one electron at once (negative U), and there the charge +3 lies 0.12 eV higher. The level (+2/0) takes more than one electron at once (negative U), and there the charge +1 lies 0.28 eV higher.", "At a charge of +2, it has 3 Se at 2.36 to 2.42 Å, and one Ba atom has moved 1.5 Å away from it. At a charge of +4, it has 4 Se at 2.26 to 2.31 Å, and one Ba atom has moved 1.2 Å away from it. At a charge of 0, it has 1 Se at 2.21 Å and 1 Si at 2.31 Å, and one Se atom has moved 1.3 Å away from it. At a charge of −1, with one unpaired electron and 47% of the atoms' spin on one Si, it has 1 Se at 2.25 Å and 1 Si at 2.30 Å, and one Se atom has moved 1.7 Å away from it. At a charge of −2, it has 1 Si at 2.24 Å and 1 Se at 2.31 Å, and one Se atom has moved 1.8 Å away from it.", "At a charge of +1 the defect can capture a hole from the valence-band top, which frees 1.65 eV. The atoms then move, by 21.2 amu^½ Å in mass-weighted distance, and give 0.95 eV to phonons, so the emission peaks at 0.70 eV. Of that relaxation, 0.16 eV is the correction for the cell's size, mostly for the ions' polarisation beyond it. The motion and its forces are only those within the cell. By the forces that set off that motion, the phonons' mean energy is 14 meV, and so the Huang–Rhys factor is 70. That makes the band 0.27 eV wide at half its height in the cold, and 0.53 eV at 300 K. The two states' parabolas cross 0.13 eV up, which is the classical barrier to capture without light. Any error in HSE06's gap passes into these energies. This capture is at the level (+2/+1), 1.65 eV above the valence-band top and 1.59 eV below the conduction-band bottom. That isn't among the levels above, since the state at a charge of +1 misses being stable by 0.28 eV where it comes nearest. In that state, with one unpaired electron and 52% of the atoms' spin on one Si, it has 3 Se at 2.43 to 2.72 Å, and 2 Se atoms have moved 0.9 to 1.1 Å off their sites. Stiff modes rule the phonons' mean energy, and far softer ones the atoms' motion, so that Huang–Rhys factor can't be trusted. The hole is taken from its band's edge, though by this method it first traps itself in this crystal, by 0.23 eV, which would lower the zero-phonon line by as much. In our tests in GaN, this method's emission peaks were 0.15 to 0.9 eV too low.", "That near the valence-band top, and at so high a charge, (+4/+2) may not lie in the gap at all, given the error of the correction for the cell's size.", "The size correction reaches 2.7 eV, so the energy at a charge of +4 and +3 is less sure. The level (+4/+2) lies inside r²SCAN's own valence band, and would leave the gap if it moved with that edge to HSE06's. By this method, the last hole at a charge of +4 is bound hardly more deeply, if at all, than one that traps itself in the perfect crystal, which gains 0.23 eV with its self-interaction avoided. So it may belong or pass to the host, and that charge may not be stable. Each charge's spin was chosen at a k-point that splits degenerate levels, and in PBEsol unless another came close there, so a higher one may be the true one. Only its likeliest places were calculated, so a lower one may have been missed. Only the nearest neighbours are listed, so longer bonds may be left out. HSE06 often makes so wide a gap too narrow, by a few tenths of an eV or, in the widest, by over 2 eV, so levels may lie further from one edge or both than is given, and one just inside the true gap may be missed. The edges' error also passes into the formation energies of charged states, and of those with a shallow or localised carrier.", "The remaining notes are on the crystal's structure and ground state.", "Learned potentials relaxed some other structures of this formula and put them higher, and DFT didn't calculate them, so one may still be lower."]}, "run_times": {"this_property": ["Our DFT code, r²SCAN single point, 2 runs (14 atoms): 5 s (24 k-points) and 21 s (96 k-points) on 4 vCPUs.", "Our DFT code, r²SCAN single point with band energies, 4 runs (14 atoms): from 14 s (24 k-points, bands at 11 k-points) to 31 s (24 k-points, bands at 75 k-points) on 4 vCPUs, summing to 90 s.", "Our DFT code, HSE06 single point with band energies (14 atoms, 24 k-points, bands at 1 k-point): 2.8 min on 16 vCPUs (AMD EPYC).", "Our DFT code, r²SCAN DFPT Γ-point phonons, permittivity and Born charges with their ground state (14 atoms, 36 k-points, 96-point k-mesh for the density and further k-points of its own for the field's response): 2.9 min on 16 vCPUs (AMD EPYC).", "pydefect, finite-size charge corrections, 29 runs: 2 to 3 s each on 4 vCPUs (AMD EPYC), summing to 67 s.", "Its runs, timed or not, include those on the perfect crystal, and any on an element, but not those behind its hull of competing phases."]}}